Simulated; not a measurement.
{"material": "Fd-3m HfW₂(111) on Im-3m Ta(111)", "family": "joints between two conductors", "design": {"substrate": "Ta", "film": "HfW2", "fit": 1}, "method": "One abrupt interface between two stoichiometric slabs in vacuum, at 0 K, with the film strained to the substrate. Indices are on the axes of each space group's standard setting. Each crystal was relaxed beforehand in r²SCAN+rVV10 in VASP. The learned potential PET-MAD ranked its faces and endings, and with D3 chose the arrangement, and but for magnetic metals and some other magnets set the film's thinning and inner displacements and each slab's far face, which DFT holds as they are. r²SCAN+rVV10 in our DFT code (PAW, 480 eV, dipole correction) relaxed up to 6 Å on each side of the interface, and the same atoms of each slab alone, for up to three pairs of endings. The values are those of the pair with the highest work of separation less the cost of its two cuts, which is the potential's less what the bare slabs gain in DFT.", "check_against_measurements": {"summary": "The works were compared with published values for 30 pairs. The 6 pairs of solid elements, whose values rest on estimated surface energies, were 0.27 J/m² off (root mean square), but the 24 of a metal on a carbide, nitride or boride, mostly measured as liquid drops and then raised by 28% (the median by which the solid metals' calculated surface energies exceed their liquids' measured surface tensions), were 1.3 J/m² too high on average, and their differences hardly beat predicting none (1.15 against 1.26 J/m²). The work functions of 41 faces, nearly all of elements, were 0.31 eV off, and 0.11 eV too low on average. Works between other compounds, and the distance, are unchecked. About a fifth of the library was added after this comparison: most of its magnets, ordered alloys and semimetals, every crystal of over 24 atoms, and those with Pr, Nd or a noble gas.", "properties": {"work of separation": {"bar": "missed, with an error in a change of 1.18 J/m², against a bar of 0.45 and 1.44 for predicting no change", "least_change_taken_as_resolved": "1.45 J/m²"}, "contact potential": {"bar": "missed, with an error in a change of 0.41 eV, against a bar of 0.30 and 0.82 for predicting no change", "least_change_taken_as_resolved": "0.45 eV"}}}, "warnings": ["Nothing tests how far the two crystals would react in time, or whether this interface could be grown. Other faces, endings or oxygen contents can give very different values."], "caution": "Some of these results are doubtful; see the notes after them.", "substrate": {"formula": "Ta", "space_group": "Im-3m", "lattice_lengths_A": [3.294, 3.294, 3.294], "face": "(111)", "cells_in_the_ending": 1, "outer_planes_before_relaxing": "Ta, Ta at 1.0 Å, Ta at 1.9 Å, Ta at 2.9 Å", "bare_work_function_eV": 3.94}, "film": {"formula": "HfW2", "space_group": "Fd-3m", "lattice_lengths_A": [7.558, 7.558, 7.558], "face": "(111)", "cells_in_the_ending": 1, "outer_planes_before_relaxing": "W₃, Hf at 1.6 Å, W at 2.2 Å, Hf at 2.7 Å", "on_the_relaxed_bare_face": "each element's outermost atom lies at a depth of 0.0 Å for W and 1.5 Å for Hf", "note": "The lattice lengths are the unstrained crystal's, and the bare levels the strained film's.", "bare_work_function_eV": 5.09}, "fit": "3 cells of HfW₂(111) on 4 of Ta(111), with [11-2] along [10-1], in 75.2 Å² and 106 atoms; the film is strained by +0.7% and +0.7% in the plane and −0.3% along its normal", "values": {"work_of_separation_J_per_m2": 6.04, "shortest_distance_across_A": 2.64, "contact_potential_eV": 1.14}, "standard_errors": {}, "definitions": {"work_of_separation_J_per_m2": "The energy to part the interface into two relaxed slabs, with the film still strained.", "shortest_distance_across_A": "The shortest distance between an atom of the substrate and one of the film.", "contact_potential_eV": "The film's work function less the substrate's, on the bare faces that join."}, "search": ["the learned potential PET-MAD, with D3's dispersion, relaxed 30 placings of 3 pairs of endings, and has a work of separation of 5.96 J/m² for this one", "HfW₂ ends, before relaxing and in one cell of its face, in W₃, Hf at 1.6 Å, W at 2.2 Å, Hf at 2.7 Å"], "other_endings": ["in the same DFT with HfW₂ ending in Hf, W at 0.5 Å, Hf at 1.1 Å, W₃ at 2.7 Å, which ranks 1.70 J/m² behind: contact potential −0.24 eV and work of separation 4.35 J/m², with a bare work function of 3.70 eV for HfW₂ and Hf–Ta nearest across (its joined cell's furthest atom, of Ta, moved 0.61 Å)"], "bonding": "shortest distance across 2.64 Å (W–Ta, the film's atom first); contacts within 1.17 times their covalent radii and 0.7 Å of both atoms' shortest: W–Ta 47.9 per nm² at 2.64–3.26 Å, Hf–Ta 4.0 per nm² at 3.08–3.10 Å", "structure": {"cell_A": [[9.317, 0.0, 0.0], [-4.658, 8.069, 0.0], [0.0, 0.0, 38.4]], "symbols": "Ta Ta Ta Ta Ta Ta Ta Ta Ta Ta Ta Ta Ta Ta Ta Ta Ta Ta Ta Ta Ta Ta Ta Ta Ta Ta Ta Ta Ta Ta Ta Ta Ta Ta Ta Ta Ta Ta Ta Ta Ta Ta Ta Ta Ta Ta Ta Ta Ta Ta Ta Ta Hf W Hf W W W Hf W Hf W W W Hf W Hf W W W Hf W Hf W W W Hf W Hf W W W Hf W Hf W W W Hf W Hf W W W Hf W Hf W W W Hf W Hf W W W", "substrate_atoms": 52, "positions_from_the_learned_potential_A": [[0.0, 0.0, 7.17], [2.34, 1.34, 7.91], [0.01, 2.69, 8.65], [-2.33, 4.04, 9.76], [2.33, 1.35, 10.66], [0.0, 2.69, 11.62], [0.0, 0.0, 12.58], [2.33, 1.35, 13.66], [-0.0, 2.61, 14.6], [0.03, 0.05, 15.5], [2.32, 1.32, 17.11], [-0.64, 1.45, 17.78], [5.35, 6.72, 18.58], [-2.32, 4.04, 7.17], [0.01, 5.38, 7.91], [-2.32, 6.72, 8.65], [0.0, 0.0, 9.76], [0.0, 5.38, 10.66], [-2.33, 6.72, 11.62], [-2.33, 4.03, 12.58], [0.01, 5.37, 13.43], [-2.26, 6.77, 14.58], [-2.33, 4.05, 15.16], [0.1, 5.15, 16.08], [-1.01, 6.73, 17.76], [6.99, 3.98, 17.77], [4.66, 0.0, 7.17], [6.99, 1.34, 7.91], [4.67, 2.69, 8.65], [2.33, 4.04, 9.76], [6.99, 1.35, 10.66], [4.66, 2.69, 11.62], [4.66, 0.0, 12.58], [6.98, 1.34, 13.43], [4.6, 2.72, 14.58], [-0.06, 8.06, 15.51], [6.74, 1.38, 16.09], [3.96, 3.81, 17.77], [5.43, 1.23, 18.57], [2.33, 4.04, 7.17], [4.66, 5.38, 7.91], [2.34, 6.72, 8.65], [4.66, 0.0, 9.76], [4.66, 5.38, 10.66], [2.33, 6.72, 11.62], [2.33, 4.03, 12.58], [4.66, 5.39, 13.44], [2.33, 6.72, 14.49], [2.37, 3.98, 15.5], [4.82, 5.57, 16.09], [2.32, 6.71, 17.45], [0.84, 4.03, 18.55], [5.42, 1.32, 31.23], [8.53, 1.31, 30.82], [2.32, 6.69, 30.31], [4.65, 2.65, 28.72], [6.98, 1.31, 28.72], [-0.01, 8.03, 28.72], [2.32, 6.69, 27.08], [5.42, 1.31, 26.55], [8.53, 1.31, 26.0], [1.54, 8.03, 24.37], [3.87, 6.69, 24.36], [6.2, 2.65, 24.38], [8.53, 1.31, 22.72], [2.32, 6.69, 22.19], [5.41, 1.3, 21.65], [3.09, 5.34, 20.0], [0.77, 6.69, 20.0], [3.1, 8.03, 20.01], [0.76, 4.0, 31.23], [3.87, 4.0, 30.82], [2.32, 1.31, 30.31], [-0.01, 5.34, 28.72], [2.32, 4.0, 28.72], [-0.01, 2.65, 28.72], [2.32, 1.31, 27.08], [0.77, 4.0, 26.55], [3.87, 4.0, 26.0], [1.55, 2.65, 24.36], [3.87, 1.31, 24.36], [1.54, 5.34, 24.36], [3.87, 4.0, 22.73], [2.32, 1.31, 22.16], [0.78, 4.0, 21.65], [-1.57, 8.04, 19.97], [0.78, 1.32, 19.97], [3.1, 2.64, 19.97], [5.42, 6.69, 31.23], [-0.79, 6.69, 30.82], [6.98, 4.0, 30.31], [4.65, 8.03, 28.72], [-2.34, 6.69, 28.72], [4.65, 5.34, 28.72], [6.98, 4.0, 27.08], [5.42, 6.69, 26.55], [-0.79, 6.69, 26.0], [6.2, 5.35, 24.38], [-0.78, 4.0, 24.38], [-3.11, 8.04, 24.36], [-0.79, 6.69, 22.72], [6.98, 4.0, 22.22], [5.42, 6.7, 21.65], [7.78, 2.63, 20.08], [5.41, 3.99, 20.08], [-1.56, 5.37, 20.07]], "relaxed_positions_A": [[0.0, 0.0, 7.17], [2.34, 1.34, 7.91], [0.01, 2.69, 8.65], [-2.33, 4.04, 9.76], [2.33, 1.35, 10.66], [0.0, 2.69, 11.62], [0.0, 0.0, 12.58], [2.33, 1.35, 13.63], [0.02, 2.63, 14.65], [-0.0, 0.05, 15.52], [2.33, 1.33, 17.13], [-0.65, 1.44, 17.78], [5.34, 6.72, 18.57], [-2.32, 4.04, 7.17], [0.01, 5.38, 7.91], [-2.32, 6.72, 8.65], [0.0, 0.0, 9.76], [0.0, 5.38, 10.66], [-2.33, 6.72, 11.62], [-2.33, 4.03, 12.58], [0.02, 5.39, 13.42], [-2.27, 6.79, 14.62], [-2.33, 4.05, 15.15], [0.09, 5.15, 16.06], [-1.01, 6.75, 17.75], [6.99, 3.98, 17.74], [4.66, 0.0, 7.17], [6.99, 1.34, 7.91], [4.67, 2.69, 8.65], [2.33, 4.04, 9.76], [6.99, 1.35, 10.66], [4.66, 2.69, 11.62], [4.66, 0.0, 12.58], [6.98, 1.33, 13.42], [4.58, 2.72, 14.62], [-0.05, 8.06, 15.52], [6.74, 1.38, 16.06], [3.94, 3.81, 17.76], [5.43, 1.22, 18.56], [2.33, 4.04, 7.17], [4.66, 5.38, 7.91], [2.34, 6.72, 8.65], [4.66, 0.0, 9.76], [4.66, 5.38, 10.66], [2.33, 6.72, 11.62], [2.33, 4.03, 12.58], [4.64, 5.41, 13.42], [2.32, 6.74, 14.48], [2.38, 4.02, 15.51], [4.81, 5.56, 16.06], [2.33, 6.71, 17.46], [0.85, 4.05, 18.55], [5.42, 1.31, 31.23], [8.53, 1.31, 30.82], [2.32, 6.69, 30.31], [4.65, 2.65, 28.72], [6.98, 1.31, 28.72], [-0.01, 8.03, 28.72], [2.32, 6.68, 27.09], [5.42, 1.3, 26.55], [8.53, 1.3, 26.0], [1.54, 8.03, 24.37], [3.87, 6.69, 24.37], [6.2, 2.65, 24.38], [8.54, 1.31, 22.73], [2.32, 6.69, 22.2], [5.42, 1.29, 21.65], [3.1, 5.34, 20.01], [0.76, 6.69, 20.01], [3.1, 8.04, 20.02], [0.76, 4.0, 31.23], [3.87, 4.0, 30.82], [2.32, 1.31, 30.31], [-0.01, 5.34, 28.72], [2.32, 4.0, 28.72], [-0.01, 2.65, 28.72], [2.32, 1.31, 27.09], [0.76, 3.99, 26.55], [3.87, 3.99, 26.0], [1.54, 2.65, 24.37], [3.87, 1.31, 24.37], [1.54, 5.34, 24.37], [3.87, 4.0, 22.73], [2.32, 1.31, 22.17], [0.78, 4.01, 21.65], [-1.58, 8.04, 19.99], [0.78, 1.33, 20.0], [3.1, 2.64, 19.99], [5.42, 6.69, 31.23], [-0.79, 6.69, 30.82], [6.98, 4.0, 30.31], [4.65, 8.03, 28.72], [-2.34, 6.69, 28.72], [4.65, 5.34, 28.72], [6.98, 3.99, 27.09], [5.42, 6.68, 26.55], [-0.79, 6.68, 26.0], [6.2, 5.34, 24.38], [-0.79, 4.0, 24.38], [-3.12, 8.03, 24.37], [-0.79, 6.7, 22.73], [6.98, 4.0, 22.23], [5.41, 6.7, 21.66], [7.79, 2.65, 20.08], [5.41, 3.98, 20.07], [-1.57, 5.37, 20.07]], "largest_force_eV_per_A": 0.027}, "notes_on_the_results": {"warnings": ["The joined cell has rearranged, moving an atom of Ta in Ta by 1.5 Å, and another search could end elsewhere."]}, "run_times": ["structure search with the learned potential PET-MAD and D3 (106 atoms): 243 s on 16 vCPUs (Intel Xeon).", "r²SCAN+rVV10 relaxation of a slab in our DFT code, 5 runs (52 to 106 atoms): 65 to 980 s each on 16 vCPUs (Intel Xeon).", "r²SCAN+rVV10 single point of a slab in our DFT code, 5 runs (52 to 106 atoms): 67 to 329 s each on 16 vCPUs (Intel Xeon)."]}